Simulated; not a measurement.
{"formula": "PbPaVO5", "space_group": "C2/c", "property": "Bader charges", "method": {"name": "r²SCAN, with Bader's analysis of the density", "program": "our DFT code", "known_error": "In our tests on over 100 crystals, our DFT code's and VASP's mean charges of an element differed by 0.01 e in the median, and by about 0.3 e at most, in perchlorates, where our DFT code's match a calculation with all the electrons."}, "notes": ["A Bader charge is not an oxidation state: in a salt it's usually smaller, and in an alloy it also counts how the atoms share the space.", "Our own script averages the atoms' charges, and gives any maximum of the density on a bond between two like atoms of a non-metal or metalloid to those atoms.", "The values leave out spin–orbit coupling.", "The remaining notes are on the crystal's structure and ground state.", "Few compounds of Pa have been made, so a missing competing phase is likelier than usual.", "With spin–orbit coupling a gap in r²SCAN is usually too narrow, so it needn't be nearer the real one than the gap without.", "r²SCAN can choose the wrong magnetic order, or give one to a crystal that really has none."], "caution": "The crystal's structure or ground state is in some doubt; see the notes after the results.", "values": {"mean_charges_e": {"Pb": 1.44, "Pa": 2.95, "V": 1.89, "O": -1.26}, "mean_basin_volumes_Å3": {"Pb": 23.3, "Pa": 15.8, "V": 9.8, "O": 16.1}}, "structure": {"cell": {"a": 7.187, "b": 9.833, "c": 8.019, "beta": 113.94}, "sites": [["Pb", "4e", 0, 0.3292, 0.25], ["Pa", "4a", 0, 0, 0], ["V", "4e", 0, 0.6833, 0.25], ["O", "4e", 0, 0.0843, 0.25], ["O", "8f", 0.1063, 0.2044, 0.6189], ["O", "8f", 0.1875, 0.4381, 0.9129]], "relaxed_in": "r²SCAN", "starting_structure": "a calculated one from the Alexandria database"}, "ground_state": {"method": "r²SCAN", "program": "our DFT code", "energy_above_hull_meV_per_atom": 144, "magnetic_order": "ferromagnetic", "kind_of_order_is_decided_in_this_method": false}, "notes_on_the_results": {"notes": ["The remaining notes are on the crystal's structure and ground state.", "The magnetic order is undecided, since the lowest states are too close to rank with confidence.", "The gap depends on the order: in r²SCAN and on the same k-points, another state, with opposed spins and no net moment, has a gap that is 0.19 eV wider.", "Without a U, the gap in r²SCAN of a compound with moments on an open d shell can be several times too narrow."]}, "run_times": {"this_property": ["Our DFT code, r²SCAN single point with Bader charges (16 atoms, 160 k-points, spin-polarised): 54 s on 16 vCPUs (Intel Xeon)."]}}